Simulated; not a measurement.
{"formula": "Cs3RbAu2As2", "space_group": "Pm", "property": "band gap", "method": {"name": "HSE06, without phonons or spin–orbit coupling, but for the values that name the coupling", "program": "dft", "known_error": "In our tests on 150 semiconductors to which it gave 1 to 4 eV, HSE06 missed the measured gap by 0.3 eV on average, and was up to about 1 eV too narrow in ionic ones."}, "notes": ["The change that spin–orbit coupling makes to the gap is from HSE06 made self-consistent with it.", "In our tests on 16 gaps under 4 eV, HSE06 with the coupling was 0.2 eV narrower than measured on average, and it can be 1 eV narrower in an ionic crystal.", "Coordinates of k are in the reciprocal axes of the conventional cell."], "values": {"band_gap_eV": 1.36, "gap_type": "indirect", "valence_top_at": "Γ", "conduction_bottom_at": "zone-boundary point k = (0, 0, 0.5)", "least_direct_gap_eV": 1.47, "least_direct_gap_at": "Γ", "band_gap_with_spin_orbit_eV": 1.3, "least_direct_gap_with_spin_orbit_eV": 1.41}, "structure": {"cell": {"a": 6.515, "b": 6.558, "c": 6.852, "beta": 108.87}, "sites": [["Cs", "1a", 0, 0, 0], ["Cs", "1a", 0.3526, 0, 0.666], ["Cs", "1b", 0.0662, 0.5, 0.3381], ["Rb", "1b", 0.7184, 0.5, 0.6663], ["Au", "2c", 0.5326, 0.2492, 0.1737], ["As", "1a", 0.7684, 0, 0.4221], ["As", "1b", 0.3105, 0.5, 0.9175]], "relaxed_in": "r²SCAN+rVV10", "starting_structure": "a calculated one from the Open Quantum Materials Database"}, "ground_state": {"method": "r²SCAN+rVV10", "program": "dft", "energy_above_hull_meV_per_atom": 3, "band_gap_eV": 0.97, "band_gap_with_spin_orbit_eV": 0.91, "magnetic_order": "none"}, "run_times": {"this_property": ["HSE06 single point with band energies, 2 runs (8 atoms): 15 s (20 k-points, bands at 1 k-point) and 30 s (48 k-points, bands at 4 k-points) on 16 vCPUs (Intel Xeon).", "HSE06+SOC single point with band energies (8 atoms, 20 k-points, bands at 1 k-point): 2.1 min on 16 vCPUs (Intel Xeon).", "Together these used 45 vCPU-minutes."]}}